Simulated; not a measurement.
{"formula": "Bi2O2S", "space_group": "I4/mmm", "property": "Raman spectrum", "method": {"name": "harmonic modes at Γ, from force constants, Born charges and Raman tensors by perturbation theory in r²SCAN, with Placzek's formula for a powder's areas at 532 nm and 300 K, off resonance", "program": "The DFT code, with our own scripts for the modes, their symmetries and their areas", "known_error": "In our tests on 40 insulators, half of 110 measured Raman lines were met within 1.4%, and nine in ten within 7%; none of those crystals had an imaginary mode at Γ."}, "notes": ["Strongest means of largest area. Widths aren't calculated, and a narrow line may stand taller.", "Only a few kinds of bond are examined in naming a mode's motion, so it may also stretch others.", "The vibrations are calculated without spin–orbit coupling, which can shift them with such heavy atoms.", "The remaining notes are on the crystal's structure and ground state.", "Without spin–orbit coupling, the gap in r²SCAN of a compound of Pb, Bi or Po can be far wider than the real one, as it is in PbTe and Bi₂Te₃.", "With spin–orbit coupling a gap in r²SCAN is usually too narrow, so it needn't be nearer the real one than the gap without."], "caution": "Some of these results are doubtful; see the notes after them.", "values": {"lines_allowed_by_symmetry": 4, "strongest_line_cm-1": null, "strongest_line_percent_of_area": null, "strongest_line_efficiency_1e-9_per_cm_per_sr": null, "total_efficiency_1e-9_per_cm_per_sr": null, "lines": [{"frequency_cm-1": 63, "symmetry": "Eg", "area_percent_of_strongest": null, "kinetic_energy_and_motion": "Bi 100%"}, {"frequency_cm-1": 174, "symmetry": "A1g", "area_percent_of_strongest": null, "kinetic_energy_and_motion": "Bi 100%"}, {"frequency_cm-1": 374, "symmetry": "B1g", "area_percent_of_strongest": null, "kinetic_energy_and_motion": "O 100%; stretches Bi–O"}, {"frequency_cm-1": 457, "symmetry": "Eg", "area_percent_of_strongest": null, "kinetic_energy_and_motion": "O 100%; stretches Bi–O"}], "optical_modes_by_where_symmetry_allows_them": {"Raman": "A1g + B1g + 2Eg", "infrared": "2A2u + 2Eu"}, "mean_electronic_permittivity": 9.75}, "structure": {"cell": {"a": 3.839, "c": 12.029}, "sites": [["Bi", "4e", 0, 0, 0.356], ["O", "4d", 0, 0.5, 0.25], ["S", "2a", 0, 0, 0]], "relaxed_in": "r²SCAN", "starting_structure": "a calculated one from the Alexandria database"}, "ground_state": {"method": "r²SCAN", "program": "dft", "energy_above_hull_meV_per_atom": 0, "magnetic_order": "none"}, "notes_on_the_results": {"notes": ["By the unsettled areas, the line of largest area, at 63 cm⁻¹ and of symmetry Eg, has an efficiency of 5031 × 10⁻⁹ per cm and steradian, and 72% of the area of all the lines. Together, they have 6999 × 10⁻⁹ per cm and steradian.", "No strongest line or area counts as a value, since the structure is unstable as calculated.", "With a least direct gap of only 1.99 eV in r²SCAN, the Raman strengths are rough, and in our test a gap of 1.2 eV gave ZnO the wrong strongest line. They grow fast as a gap narrows, so any error in the gap shows in them, and a laser of 2.33 eV that is near the real gap, or above it, gives other strengths, by resonance.", "An imaginary frequency means that in r²SCAN the crystal would distort along that vibration. Moving the atoms along the vibration at 36i cm⁻¹ would lower the space group to Imm2 or Fmm2, or further, depending on how its components are combined.", "An imaginary mode, Eu at 36i cm⁻¹, isn't Raman-active, and so isn't among the lines.", "Its harmonic spectrum, by frozen waves, has a mode of 36i cm⁻¹ at Γ, so the crystal may distort at 0 K, and all of this is for the undistorted structure."]}, "run_times": {"this_property": ["r²SCAN DFPT Γ-point phonons, permittivity and Born charges with their ground state (5 atoms, 147 k-points, 784-point k-mesh for the density and further k-points of its own for the field's response): 39 s on 4 vCPUs (AMD EPYC).", "r²SCAN DFPT Γ-point phonons with their ground state (5 atoms, 800 k-points): 16 s on 16 vCPUs (AMD EPYC).", "r²SCAN DFPT Raman tensors and χ⁽²⁾ with their ground state (5 atoms, 6×6×6 k-mesh, 12×12×12 k-mesh for the density and further k-points of its own for the field's response): 41 s on 16 vCPUs (Intel Xeon).", "Together these used 18 vCPU-minutes."]}}